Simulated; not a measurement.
{"formula": "Cs4LaAc3Se8", "space_group": "R-3m", "property": "Bader charges", "method": {"name": "r²SCAN+rVV10, with Bader's analysis of the density", "program": "our DFT code", "known_error": "In our tests on over 100 crystals, our DFT code's and VASP's mean charges of an element differed by 0.01 e in the median, and by about 0.3 e at most, in perchlorates, where our DFT code's match a calculation with all the electrons."}, "notes": ["A Bader charge is not an oxidation state: in a salt it's usually smaller, and in an alloy it also counts how the atoms share the space.", "Our own script averages the atoms' charges, and gives any maximum of the density on a bond between two like atoms of a non-metal or metalloid to those atoms.", "The values leave out spin–orbit coupling.", "The remaining notes are on the crystal's structure and ground state.", "The gap in r²SCAN+rVV10 is typically 20 to 30% too narrow, by our tests.", "With spin–orbit coupling a gap in r²SCAN+rVV10 is usually too narrow, so it needn't be nearer the real one than the gap without."], "values": {"mean_charges_e": {"Cs": 0.78, "La": 1.88, "Ac": 2.01, "Se": -1.38}, "mean_basin_volumes_Å3": {"Cs": 40.0, "La": 23.0, "Ac": 26.3, "Se": 42.4}}, "structure": {"cell": {"a": 9.124, "c": 25.027}, "sites": [["Cs", "3a", 0, 0, 0], ["Cs", "9e", 0.5, 0, 0], ["La", "3b", 0, 0, 0.5], ["Ac", "9d", 0.5, 0, 0.5], ["Se", "6c", 0, 0, 0.2334], ["Se", "18h", 0.1633, 0.8367, 0.5655]], "relaxed_in": "r²SCAN+rVV10", "starting_structure": "a calculated one from the Alexandria database"}, "ground_state": {"method": "r²SCAN+rVV10", "program": "our DFT code", "energy_above_hull_meV_per_atom": 2, "magnetic_order": "none"}, "run_times": {"this_property": ["Our DFT code, r²SCAN+rVV10 single point with Bader charges (16 atoms, 4×4×4 k-mesh): 1.8 min on 4 vCPUs (Intel Xeon)."]}}